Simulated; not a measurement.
{"formula": "Ba3Si4P6", "space_group": "P2_1/m", "property": "self-trapping of a carrier as a small polaron", "of": {"carrier": "electron"}, "method": {"name": "r²SCAN supercell at one k-point, searched from several distortions in PBEsol, with the carrier's self-interaction avoided by taking its energy from an orbital of the distorted, neutral cell and its forces from a run with a twentieth of it", "program": "VASP 6.6.1, with our DFT code for the permittivities", "known_error": "In 34 cases in oxides and halides, of which only three were free holes, it agreed with measurement on whether a carrier traps itself."}, "notes": ["Only a few of the crystal's bonds and sites were distorted, so a trap elsewhere isn't ruled out."], "structure": {"cell": {"a": 7.548, "b": 7.334, "c": 11.597, "beta": 99.36}, "sites": [["Ba", "2e", 0.0016, 0.25, 0.0062], ["Ba", "2e", 0.4124, 0.25, 0.6481], ["Ba", "2e", 0.9083, 0.25, 0.6371], ["Si", "2e", 0.3228, 0.25, 0.2974], ["Si", "2e", 0.8261, 0.25, 0.2974], ["Si", "4f", 0.4773, 0.5785, 0.9097], ["P", "2e", 0.1036, 0.25, 0.413], ["P", "2e", 0.6031, 0.25, 0.4133], ["P", "4f", 0.2024, 0.5022, 0.8178], ["P", "4f", 0.2936, 0.0023, 0.1822]], "relaxed_in": "r²SCAN", "starting_structure": "a measured one from the Crystallography Open Database"}, "values": {"trapping_energy_eV": 0.0}, "ground_state": {"method": "r²SCAN", "program": "our DFT code", "energy_above_hull_meV_per_atom": 0, "magnetic_order": "none"}, "notes_on_the_results": {"notes": ["The supercell has 52 atoms, and its images lie 10.5 Å apart. In that cell, at one mean-value k-point, away from Γ, VASP relaxed five starting distortions with PBEsol, in which none bound the electron, and then the likeliest of them with r²SCAN. In r²SCAN, at that k-point, the undistorted cell's lowest empty orbital is 50% on Ba, 28% on Si and 22% on P, counting only what lies within spheres about the atoms, which would miss much of it if it is s-like.", "No self-trapped electron was found. From the likeliest starting structure it spread too far to count as localised in both functionals, even when the forces that it exerts on the atoms were artificially increased. So the trapping energy is given as 0. A large polaron, wider than the cell, isn't ruled out.", "A starting distortion around a single atom was calculated for Ba and Si, and for no other element. A lower state may have been missed, since the starting structures covered two of the three sites of Ba and one of the three sites of Si.", "The remaining notes are on the crystal's structure and ground state.", "At its size, the gap in r²SCAN is typically 20 to 40% too narrow, by our tests, and can be under half the real one."]}, "run_times": {"this_property": ["Our DFT code, r²SCAN single point (26 atoms, 18 k-points): 10 s on 4 vCPUs (Intel Xeon 6975P-C).", "Our DFT code, r²SCAN DFPT Γ-point phonons, permittivity and Born charges with their ground state (26 atoms, 60 k-points, further k-points of its own for the field's response): 5.7 min on 16 vCPUs (AMD EPYC).", "Our DFT code, r²SCAN DFPT Γ-point phonons with their ground state (26 atoms, 224 k-points): 13 s on one H100 GPU."]}}